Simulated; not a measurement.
{"formula": "BaCdS2", "space_group": "Pnma", "property": "spin–orbit splittings at the band edges", "method": {"name": "r²SCAN with spin–orbit coupling", "program": "dft", "known_error": "In our tests on 11 semiconductors with no atom heavier than tellurium, r²SCAN's split-off energies were typically 5% under the measured ones (in Carrier and Wei, arXiv:cond-mat/0403409), while its gaps are usually too narrow, and its spin splittings have had only one test against measurement (Sakano et al., arXiv:1205.3005)."}, "notes": ["The bands, and so the gap, were made self-consistent with spin–orbit coupling, with no atom moved.", "The crystal has an inversion, which with time reversal keeps every level twofold, so no band's spins are split.", "The remaining notes are on the crystal's structure and ground state.", "The gap in r²SCAN+rVV10 is typically 20 to 30% too narrow, by our tests."], "caution": "The crystal's structure or ground state is in some doubt; see the notes after the results.", "structure": {"cell": {"a": 7.244, "b": 4.19, "c": 13.868}, "sites": [["Ba", "4c", 0.1297, 0.25, 0.1419], ["Cd", "4c", 0.3864, 0.25, 0.8915], ["S", "4c", 0.1113, 0.25, 0.7453], ["S", "4c", 0.2327, 0.25, 0.4762]], "relaxed_in": "r²SCAN+rVV10", "starting_structure": "a measured one from the Crystallography Open Database"}, "values": {"r²SCAN_gap_without_the_coupling_eV": 2.15, "r²SCAN_gap_with_the_coupling_eV": 2.15, "valence_top_at": "Γ", "conduction_bottom_at": "Γ", "valence_spin_splitting_meV": 0, "valence_spin_splitting_coefficient_α_eV_Å": 0, "conduction_spin_splitting_meV": 0, "conduction_spin_splitting_coefficient_α_eV_Å": 0}, "ground_state": {"method": "r²SCAN+rVV10", "program": "dft", "energy_above_hull_meV_per_atom": 12, "magnetic_order": "none"}, "notes_on_the_results": {"notes": ["Without the coupling, neither edge is a threefold level that lies clear of the other bands, so no split-off energy is given.", "The remaining notes are on the crystal's structure and ground state.", "Learned potentials relaxed some other structures of this formula and put them higher, and DFT didn't calculate them, so one may still be lower."]}, "run_times": {"this_property": ["r²SCAN single point, 2 runs (16 atoms): 11 s (24 k-points) and 29 s (135 k-points) on 4 vCPUs (AMD EPYC).", "r²SCAN single point with band energies (16 atoms, 24 k-points, bands at 44 k-points): 11 s on 16 vCPUs (AMD EPYC).", "r²SCAN single point with band energies (16 atoms, 24 k-points, bands at 4 k-points): 13 s on 4 vCPUs (AMD EPYC).", "r²SCAN+SOC single point with band energies (16 atoms, 24 k-points, with a search for the band edges over many further k-points): 37 s on 16 vCPUs (AMD EPYC).", "Together these used 16 vCPU-minutes."]}}